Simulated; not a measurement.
{"formula": "YbTe", "space_group": "Fm-3m", "property": "the optical frequencies, with the atoms that move in each", "method": {"name": "lattice dynamics at Γ, starting from the crystal as relaxed in BLYP", "program": "our DFT code", "run_in": "BLYP", "as_run": ["Our DFT code calculated the vibrations at Γ by perturbation theory in BLYP, for the relaxed crystal."], "in_general": "The harmonic frequencies at the zone centre of the primitive cell are calculated in the ground state's own method and magnetic order, for a metal or an insulator. They leave out the longitudinal shift, anharmonicity and the rest of the zone, so they can't show that a crystal is stable. Against 15 or more crystals' measurements, r²SCAN's and HSE06's highest frequency was typically 2 or 3% off, more if soft. Our DFT code gives the force constants, or VASP the forces on displaced atoms, from which our own scripts take them. The scripts impose the crystal's symmetry and the acoustic sum rule, and find the modes."}, "notes": ["Our DFT code calculated the vibrations at Γ by perturbation theory in BLYP, for the relaxed crystal."], "structure": {"cell": {"a": 6.466}, "sites": [["Yb", "4a", 0, 0, 0], ["Te", "4b", 0.5, 0.5, 0.5]], "relaxed_in": "BLYP", "starting_structure": "a measured one from the Crystallography Open Database"}, "values": {"lowest_optical_vibration_at_Γ_in_cm⁻¹": 92, "highest_vibration_at_Γ_without_the_longitudinal_shift_in_cm⁻¹": 92}, "notes_on_the_results": {"notes": ["Optical vibrations at Γ in cm⁻¹: 92 (×3). Its kinetic energy is 58% Te and 42% Yb.", "Each element's frequency in cm⁻¹, if one of its atoms moved in every primitive cell, all in step, with the other atoms held, as a root mean square over sites and directions: Yb 60 and Te 70. The root mean square of all the frequencies at Γ, with the three acoustic ones as zero, is 65 cm⁻¹."]}, "run_times": {"this_calculation": ["Our DFT code, BLYP DFPT Γ-point phonons with their ground state (2 atoms, 14×14×14 k-mesh): 28 s on 4 vCPUs (Intel Xeon)."]}}